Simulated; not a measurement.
{"formula": "Ca3GaAs3", "space_group": "Pnma", "property": "lattice thermal conductivity", "of": {"temperature_K": 600}, "method": {"name": "the phonons' Boltzmann equation with three-phonon, four-phonon and isotope scattering, and wave-like tunnelling between branches, on forces from r²SCAN", "program": "The DFT code, phono3py 4.13 and FourPhonon 1.3, with our own scripts for the force constants", "known_error": "In our test of r²SCAN near 300 K on 44 crystals that are bonded in three dimensions, it lay typically 13% above single crystals' measured values and 50% above polycrystals', and one in ten was off by a factor of 2."}, "notes": ["The crystal is taken as perfectly ordered, and any mixing of its elements on one kind of site, as in a solid solution, would usually lower the conductivity, and greatly if their masses differ widely.", "The conductivity is a mean over directions, for the perfect lattice as it is at 0 K, whether or not that survives to this temperature.", "The force constants were fitted to the forces in 50 randomly displaced supercells, with Born charges found by perturbation theory with r²SCAN.", "The strongest bonds set the cubic forces' share, which says little of a loosely held atom.", "The carriers' medians are weighted by the heat that each mode carries, and that of the free path needn't be the product of the other two. These medians follow whichever modes still carry the heat, so more scattering can raise them.", "The carriers' speed along a direction is only its part that way, and the figures that name no direction are of the mean.", "Branches are counted from the lowest at each wavevector.", "The phonons' mesh has 195 wavevectors, and a listed mode's share of the heat is that of all its equivalent wavevectors together. The modes nearest Γ also stand for the longer waves that the mesh misses, so their shares, and those of the lowest frequencies, depend on the mesh.", "Tunnelling between branches is in the conductivity, and is left out of the shares of the heat and of the medians.", "An element's sites are numbered in the order in which the structure lists them.", "Wavevectors q are in the reciprocal axes of the conventional cell."], "values": {"conductivity_W_per_m_K": 1.1, "conductivity_by_axis_W_per_m_K": {"a": 0.9, "b": 1.6, "c": 0.77}, "isotopically_pure_conductivity_W_per_m_K": 1.1, "conductivity_in_100_nm_grains_W_per_m_K": 0.98, "conductivity_by_axis_within_one_100_nm_grain_W_per_m_K": {"a": 0.81, "b": 1.4, "c": 0.69}, "frequency_below_which_heat_is_carried_in_100_nm_grains_cm-1": {"50%": 56, "90%": 131}, "percent_of_heat_by_the_lowest_three_branches_in_100_nm_grains": 48, "lattice_thermal_diffusivity_mm2_per_s": 0.65, "isochoric_heat_capacity_MJ_per_m3_K": 1.67, "heat_carriers": {"median_free_path_nm": 6.9, "median_speed_km_per_s": 2.3, "median_lifetime_ps": 3.2, "percent_of_heat_capacity_that_carries_half_the_heat": 1.1}, "heat_carriers_along_the_best_direction": {"median_speed_km_per_s": 1.8, "median_lifetime_ps": 2.5, "percent_of_heat_capacity_that_carries_half_the_heat": 1.2}, "heat_carriers_along_the_worst_direction": {"median_speed_km_per_s": 2.0, "median_lifetime_ps": 4.2, "percent_of_heat_capacity_that_carries_half_the_heat": 0.26}, "frequency_below_which_heat_is_carried_cm-1": {"50%": 53, "90%": 124}, "percent_of_heat_by_frequency_cm-1": {"0 to 20": 6, "20 to 40": 30, "40 to 60": 22, "60 to 80": 16, "80 to 100": 8, "100 to 120": 7, "120 to 140": 3, "140 to 160": 1, "160 to 180": 2, "over 180": 4}, "percent_of_heat_by_branch": {"1": 19, "2": 19, "3": 15, "4": 6, "5": 5, "6": 2, "7 to 84": 33}, "modes_that_carry_the_most_heat": [{"branch": 3, "at": "q = (0, 1/13, 0)", "equivalent_wavevectors": 2, "frequency_cm-1": 32, "speed_km_per_s": 5.1, "lifetime_ps": 15, "percent_of_heat": 4.8}, {"branch": 3, "at": "q = (1/5, 1/13, 0)", "equivalent_wavevectors": 4, "frequency_cm-1": 40, "speed_km_per_s": 4.7, "lifetime_ps": 5.5, "percent_of_heat": 2.7}, {"branch": 3, "at": "q = (1/5, 0, 0)", "equivalent_wavevectors": 2, "frequency_cm-1": 24, "speed_km_per_s": 4.3, "lifetime_ps": 11, "percent_of_heat": 2.1}, {"branch": 5, "at": "q = (1/5, 1/13, 1/3)", "equivalent_wavevectors": 8, "frequency_cm-1": 53, "speed_km_per_s": 3.7, "lifetime_ps": 3.2, "percent_of_heat": 2.1}, {"branch": 1, "at": "q = (1/5, 1/13, 0)", "equivalent_wavevectors": 4, "frequency_cm-1": 22, "speed_km_per_s": 2.6, "lifetime_ps": 14, "percent_of_heat": 2.1}, {"branch": 2, "at": "q = (1/5, 1/13, 1/3)", "equivalent_wavevectors": 8, "frequency_cm-1": 33, "speed_km_per_s": 2.6, "lifetime_ps": 6.0, "percent_of_heat": 1.9}, {"branch": 3, "at": "q = (0, 0, 1/3)", "equivalent_wavevectors": 2, "frequency_cm-1": 36, "speed_km_per_s": 4.0, "lifetime_ps": 5.4, "percent_of_heat": 1.7}, {"branch": 2, "at": "q = (1/5, 0, 0)", "equivalent_wavevectors": 2, "frequency_cm-1": 15, "speed_km_per_s": 2.8, "lifetime_ps": 20, "percent_of_heat": 1.7}], "heat_capacity_weighted_anharmonic_linewidth_percent_of_frequency": 3.4, "cubic_forces_at_classical_thermal_displacements_percent_of_harmonic": 28, "four_phonon_percent_of_heat_carrying_phonons_scattering": 11, "tunnelling_percent_of_conductivity": 27}, "structure": {"cell": {"a": 12.216, "b": 4.192, "c": 13.42}, "sites": [["Ca", "4c", 0.0647, 0.25, 0.1084], ["Ca", "4c", 0.2733, 0.25, 0.2847], ["Ca", "4c", 0.3526, 0.25, 0.9991], ["Ga", "4c", 0.0625, 0.25, 0.7025], ["As", "4c", 0.0421, 0.25, 0.3506], ["As", "4c", 0.1057, 0.25, 0.8864], ["As", "4c", 0.2483, 0.25, 0.6225]], "relaxed_in": "r²SCAN", "starting_structure": "a calculated one from the Materials Project"}, "ground_state": {"method": "r²SCAN", "program": "dft", "energy_above_hull_meV_per_atom": 0, "magnetic_order": "none"}, "notes_on_the_results": {"notes": ["The conductivity would be 10% higher without four-phonon scattering, and 1% lower in the relaxation-time approximation.", "Our own correction for the longest sound waves, which phono3py's mesh samples poorly, gives 10% of the conductivity.", "The grains' walls are taken to scatter every phonon. The conductivity in grains includes 0.30 W/(m K) of tunnelling, which was calculated again with the walls' scattering added to the modes' widths. The values by axis within one grain include tunnelling.", "Tunnelling isn't calculated again for the mean values without four-phonon scattering and with one isotope of each element, but is held at 0.30 W/(m K).", "By the fitted force constants, the lowest optical mode at Γ is 51 cm⁻¹, moving the atoms mostly along a, with 57% of its kinetic energy on As (25% on As2 and 17% on As3), 24% on Ca (11% on Ca1 and 11% on Ca2) and 18% on Ga; and the lowest mode of the waves that double the cell, at q = (0, 0, 1/2), is 34 cm⁻¹, moving the atoms mostly along a, with 55% of its kinetic energy on As (19% on As2 and 18% on As3), 28% on Ca and 17% on Ga. Under 40 cm⁻¹ the fit can be off by tens of cm⁻¹, and can hide a weak instability. A mode can be low because its atoms are heavy, so these shares needn't show which atom is held most loosely.", "A separate calculation of its harmonic spectrum, by frozen waves, found no imaginary mode at its own wavevectors.", "The remaining notes are on the crystal's structure and ground state.", "At its size, the gap in r²SCAN is typically 20 to 40% too narrow, by our tests, and can be under half the real one."]}, "run_times": {"this_property": ["Drawing of randomly displaced supercells: 2 s on 4 vCPUs (Intel Xeon).", "r²SCAN single point, 50 runs: from 53 s (84 atoms, 4 k-points) to 5.6 min (112 atoms, 4 k-points) on 4 vCPUs, summing to 2.0 h.", "r²SCAN single point, 2 runs (140 atoms, 2×2×2 k-mesh): 68 s to 1.9 min each on 16 vCPUs (AMD EPYC).", "r²SCAN single point, 2 runs (140 atoms, 2×2×2 k-mesh): 5 s each on one H100 GPU.", "r²SCAN DFPT permittivity and Born charges with their ground state (28 atoms, 81 k-points, 216-point k-mesh for the density and further k-points of its own for the field's response): 4.3 min on 16 vCPUs (AMD EPYC).", "phono3py and FourPhonon, phonon Boltzmann transport with three-phonon scattering and randomly sampled four-phonon processes, after a fit of force constants to given forces (28 atoms, 195 three-phonon q-points): 6.8 min on 16 vCPUs (AMD EPYC).", "Together these used 12 vCPU-hours and 10 s of an H100."]}}